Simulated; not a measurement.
{"formula": "Zr3TiRh2", "space_group": "P4/mmm", "property": "magnetic ground state among collinear orders", "method": {"name": "r²SCAN", "program": "dft", "known_error": "On metals with no moment on V to Ni or in an f shell in our tests, it told rightly whether a magnet has a net moment or is an antiferromagnet in 4 of 7, gave moments to 7 of 18 that have no magnetic order, and made weak magnets' moments several times too large. Its competing phases and elements may have used any of our builds. Put on one zero, their energies agreed within 0.13 meV per atom in nine of ten, but about one magnetic run in fifty ended in another state."}, "notes": ["The moments are spins alone, and a site's is that within a sphere whose radius is about 0.4 of its atom's shortest bond."], "caution": "Some of these results are doubtful; see the notes after them.", "structure": {"cell": {"a": 3.339, "c": 9.964}, "sites": [["Zr", "1a", 0, 0, 0], ["Zr", "2g", 0, 0, 0.3208], ["Ti", "1d", 0.5, 0.5, 0.5], ["Rh", "2h", 0.5, 0.5, 0.1555]], "relaxed_in": "r²SCAN", "starting_structure": "a calculated one from the Alexandria database"}, "values": {"magnetic_order": "antiferromagnetic", "kind_of_order_is_decided_in_this_method": true, "net_moment_μB_per_formula_unit": 0.0, "site_moments_μB": {"Ti": [1.3, -1.3]}, "list_of_orders": [{"order": "the ground state's order (spins opposed in all of the Ti–Ti pairs at 3.34 Å and none at 9.96 Å)", "energy_meV_per_magnetic_atom": -95}, {"order": "spins opposed in all of the Ti–Ti pairs at 3.34 Å and all at 9.96 Å", "energy_meV_per_magnetic_atom": -93}, {"order": "spins opposed in half of the Ti–Ti pairs at 3.34 Å and all at 9.96 Å (0.6 μB on Ti)", "energy_meV_per_magnetic_atom": -12.8}, {"order": "no moments", "energy_meV_per_magnetic_atom": 0}]}, "ground_state": {"method": "r²SCAN", "program": "dft", "energy_above_hull_meV_per_atom": 65}, "notes_on_the_results": {"notes": ["By their coarse meshes of k-points, the list's energies can be several meV off.", "Spins are opposed in all of the Ti–Ti pairs at 3.34 Å and in none at 4.72 Å. The spins form alternating (110) layers, 2.4 Å apart. Only some starts reach its moments, and DFT often gives such a metal moments that the real one lacks, so this one's may not be real.", "This is the lowest state found from 15 collinear starts. The list's distances and energies, per Ti, are from rougher runs with fewer k-points, on one structure close to the final one. With the two compared states relaxed and with the full k-points, this state lies 72 meV per Ti below the state without moments."]}}